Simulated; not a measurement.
{"formula": "NiPd3Te2", "space_group": "Ibam", "property": "optical response and colour of a metal", "method": {"name": "r²SCAN", "program": "dft", "known_error": "In our tests on 21 metals, its reflectance near 633 nm missed the measured one by 4 percentage points in the median, but by 19 to 28 in copper, TiN and AuAl₂, and in an earlier test by 38 in VN."}, "notes": ["The spectrum is that of independent particles, without local fields or spin–orbit coupling. The free electrons' damping isn't calculated, but taken as 0.1 eV. The transitions between bands are smeared by 0.1 eV, and their lifetimes, which would smooth peaks and dips, are left out.", "A reflectance is a flat surface's at normal incidence, and the colour is that of its mirror reflection in daylight. They and ε are means over polarisations. The film is free-standing and has that mean ε, and the sunlight is AM1.5G. The sphere is far smaller than the wavelength, and a value for a range is a mean over photon energy.", "The lowest plasmon is taken as the first energy at which ε₁ rises through zero with an ε₂ under 2, or under 5 if that zero is sharp. The strongest peak of energy loss can lie far higher. Over 8 eV ε₁ often grazes zero, so the plasmon can be many eV wide, and another zero could have counted. Its energy hasn't been tested against measurement."], "structure": {"cell": {"a": 6.116, "b": 12.403, "c": 5.71}, "sites": [["Ni", "4a", 0, 0, 0.25], ["Pd", "4b", 0.5, 0, 0.25], ["Pd", "8j", 0.2171, 0.145, 0], ["Te", "8j", 0.2304, 0.8643, 0]], "relaxed_in": "r²SCAN", "starting_structure": "a calculated one from the Alexandria database"}, "values": {"unscreened_plasma_energy_of_free_electrons_eV": 4.46, "least_unscreened_plasma_energy_over_polarisations_eV": 3.44, "polarisation_of_plasmon_and_onset": "along c", "lowest_plasmon_eV": 14.26, "interband_onset_eV": null, "reflectance_percent": {"450 nm": 41, "550 nm": 45, "633 nm": 54, "650 nm": 55}, "permittivity_at_633_nm": {"ε1": -4.3, "ε2": 12}, "interband_ε2": {"0.5 eV": 73, "0.75 eV": 36, "1 eV": 27, "1.25 eV": 22, "1.5 eV": 16, "2 eV": 11, "3 eV": 10, "5 eV": 6.4}, "plasmonic_quality_−ε1/ε2_at_633_nm": 0.38, "colour_CIELAB": {"L*": 73, "a*": 7, "b*": 6, "C*": 9}, "sunlight_absorbed_by_an_opaque_piece_percent": 41, "daylight_through_a_10_nm_film_percent": 41, "width_of_hyperbolic_range_eV": 0.0, "absorption_of_a_small_sphere_in_water_um2_per_um3": {"400 to 700 nm": 22, "700 to 1350 nm": 6.5}, "mean_interband_ε2_from_800_to_2500_nm": 31}, "ground_state": {"method": "r²SCAN", "program": "dft", "energy_above_hull_meV_per_atom": 115, "magnetic_order": "none"}, "notes_on_the_results": {"notes": ["The free electrons' plasma energy is 4.46 eV (4.5 along a, 3.4 along b and 5.2 along c). The plasmon is given for light polarised along c, where the crystal conducts best. That polarisation's ε₁ first rises through zero at 2.76 eV, but with an ε₂ of 9.6 that is too damped to count as a plasmon. The lowest zero that is sharp, or has little loss, is the plasmon at 14.26 eV.", "Up to 8 eV, the mean ε₂ of the transitions between bands has a local peak of 11 at 2.8 eV. For light polarised along c, the ε₂ of the transitions between bands is already over 1 at 0.3 eV, the lowest energy that is looked at, so no onset is given. A clear window, in which it stays under 1 just above the plasmon, is looked for only where the plasmon lies under 5 eV.", "At 633 nm, depending on the polarisation, it reflects 55% along a, 51% along b and 55% along c, a contrast of 4 points.", "Between 0.5 and 5 eV, a small sphere of it in water absorbs with its most prominent peak at 2.30 eV, where its cross-section for each volume is 25 μm² per μm³ and ε is −1.5 + 7.7i for the polarisation that absorbs most. By 5 eV that cross-section has risen further, to 61. The sphere's plasmon needs ε₁ near −3.5 and a small ε₂.", "From 4.73 eV to 6.84 eV, ε₁ is negative for one polarisation and positive for another, and that is the widest of several such stretches. But to count as hyperbolic it has to be larger in size than ε₂ in both, and no such range is 0.05 eV wide. Within that stretch it comes nearest at 5.40 eV, where ε is −0.55 + 5.9i along a, 0.96 + 7.6i along b and −0.02 + 5.7i along c."]}, "run_times": {"this_property": ["r²SCAN single point with independent-particle optics (12 atoms, 288 k-points, 144-point k-mesh for the optics, 210 bands, k·p interpolation between the k-points): 5.2 min on 4 vCPUs (Intel Xeon)."]}}